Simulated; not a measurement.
{"formula": "PrCoAl4", "space_group": "Pmma", "property": "optical response and colour of a metal", "method": {"name": "r²SCAN", "program": "our DFT code", "known_error": "In our tests on 21 metals, its reflectance near 633 nm missed the measured one by 4 percentage points in the median, but by 19 to 28 in copper, TiN and AuAl₂, and in an earlier test by 38 in VN."}, "notes": ["The spectrum is that of independent particles, without local fields or spin–orbit coupling. The free electrons' damping isn't calculated, but taken as 0.1 eV. The transitions between bands are smeared by 0.1 eV, and their lifetimes, which would smooth peaks and dips, are left out.", "A reflectance is a flat surface's at normal incidence, and the colour is that of its mirror reflection in daylight. They and ε are means over polarisations. The film is free-standing and has that mean ε, and the sunlight is AM1.5G. The sphere is far smaller than the wavelength, and a value for a range is a mean over photon energy. The dip is the lowest clear local minimum from 390 to 750 nm, and its place is only rough.", "The 4f electrons of Pr are held in the core, so every transition from or to them is missing.", "The lowest plasmon is taken as the first energy at which ε₁ rises through zero with an ε₂ under 2, or under 5 if that zero is sharp. The strongest peak of energy loss can lie far higher. Over 8 eV ε₁ often grazes zero, so the plasmon can be many eV wide, and another zero could have counted. Its energy hasn't been tested against measurement.", "The remaining notes are on the crystal's structure and ground state.", "Pr is calculated as trivalent, with its 4f electrons held in the core, so their moment and levels are left out. Its PAW file is pslibrary's, regenerated with an added f projector that was set by agreement with VASP.", "r²SCAN puts the magnetic metals Cr, Fe and Co too low in energy beside many of their compounds, so one that has been made can seem unstable, most of all where that element is among its competing phases."], "caution": "The crystal's structure or ground state is in some doubt; see the notes after the results.", "values": {"unscreened_plasma_energy_of_free_electrons_eV": 1.99, "least_unscreened_plasma_energy_over_polarisations_eV": 1.81, "polarisation_of_plasmon_and_onset": "along a", "lowest_plasmon_eV": 14.81, "interband_onset_eV": null, "reflectance_percent": {"450 nm": 52, "550 nm": 53, "633 nm": 55, "650 nm": 56}, "permittivity_at_633_nm": {"ε1": 2.3, "ε2": 24}, "dip_in_reflectance": {"wavelength_nm": 400, "reflectance_percent": 51}, "interband_ε2": {"0.5 eV": 21, "0.75 eV": 22, "1 eV": 30, "1.25 eV": 46, "1.5 eV": 40, "2 eV": 23, "3 eV": 19, "5 eV": 9.0}, "colour_CIELAB": {"L*": 78, "a*": 1, "b*": 1, "C*": 1}, "sunlight_absorbed_by_an_opaque_piece_percent": 43, "daylight_through_a_10_nm_film_percent": 20, "width_of_hyperbolic_range_eV": 0.0, "absorption_of_a_small_sphere_in_water_um2_per_um3": {"400 to 700 nm": 11, "700 to 1350 nm": 3.1}, "mean_interband_ε2_from_800_to_2500_nm": 33}, "structure": {"cell": {"a": 7.661, "b": 4.02, "c": 6.911}, "sites": [["Pr", "2e", 0.25, 0, 0.3855], ["Co", "2e", 0.25, 0, 0.8194], ["Al", "2a", 0, 0, 0], ["Al", "2f", 0.25, 0.5, 0.0414], ["Al", "4j", 0.0718, 0.5, 0.7053]], "relaxed_in": "r²SCAN", "starting_structure": "a calculated one from the Materials Project"}, "ground_state": {"method": "r²SCAN", "program": "our DFT code", "energy_above_hull_meV_per_atom": 3, "magnetic_order_without_4f_moments": "none"}, "notes_on_the_results": {"notes": ["The free electrons' plasma energy is 1.99 eV (2.1 along a, 1.8 along b and 2.1 along c). The plasmon is given for light polarised along a, where the crystal conducts best. That polarisation's ε₁ first rises through zero at 0.30 eV, but with an ε₂ of 48 that is too damped to count as a plasmon. The lowest zero that is sharp, or has little loss, is the plasmon at 14.81 eV.", "Up to 8 eV, the mean ε₂ of the transitions between bands has a local peak of 49 at 1.3 eV. For light polarised along a, the ε₂ of the transitions between bands is already over 1 at 0.3 eV, the lowest energy that is looked at, so no onset is given. A clear window, in which it stays under 1 just above the plasmon, is looked for only where the plasmon lies under 5 eV.", "At 633 nm, depending on the polarisation, it reflects 56% along a, 52% along b and 57% along c, a contrast of 6 points by the unrounded values.", "The absorption of a small sphere of it in water has no strong, clear peak between 0.5 and 5 eV, but rises to 54 μm² per μm³ by 5 eV. The sphere's plasmon needs ε₁ near −3.5 and a small ε₂.", "From 2.63 eV to 3.44 eV, ε₁ is negative for one polarisation and positive for another. But to count as hyperbolic it has to be larger in size than ε₂ in both, and no such range is 0.05 eV wide. Within that stretch it comes nearest at 3.33 eV, where ε is −1.6 + 19i along a, 2.9 + 23i along b and −2.5 + 19i along c.", "The remaining notes are on the crystal's structure and ground state.", "Learned potentials relaxed some other structures of this formula and put them higher, and DFT didn't calculate them, so one may still be lower."]}, "run_times": {"this_property": ["Our DFT code, r²SCAN single point with independent-particle optics (12 atoms, 300 k-points, 83 empty bands): 25 min on 4 vCPUs (AMD EPYC)."]}}